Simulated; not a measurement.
{"formula": "Co5CrO12", "space_group": "P-1", "property": "effective masses", "method": {"name": "r²SCAN+U+rVV10 without spin–orbit coupling or phonons, as the bare bands' conductivity masses, averaged over each edge's carriers at 300 K", "program": "The DFT code and BoltzTraP2 26.3.1"}, "notes": ["A carrier's mass is the harmonic mean over directions.", "The distance to the next band is the least at one k-point, among the states within 0.1 eV of the edge.", "The moments are held in their order, which a real crystal may have lost at 300 K. Another order, even of nearly the same energy, can halve or double a heavy mass.", "Values are capped at 50 mₑ. A heavier mass is only rough, and the interpolation's noise can make it far too light.", "The calculated cell is nearly 6 copies of a smaller one. That folds the bands, so the next band can be the same one, brought from another wavevector.", "These masses can depend strongly on the U, and with the same U two codes differed by a quarter in one of our tests. Real carriers in such a crystal may hop as small polarons, which are left out.", "The remaining notes are on the crystal's structure and ground state.", "In our tests on oxides, the gap in r²SCAN with a U missed measured ones by 0.5 eV on average, and was about as often too wide as too narrow.", "r²SCAN+U+rVV10 can choose the wrong magnetic order, or give one to a crystal that really has none.", "With a U, an order of the d orbitals can distort a crystal far more than it really does."], "caution": "Some of these results are doubtful; see the notes after them.", "values": {"electron_mass_mₑ": 19, "electron_masses_by_direction_mₑ": {"along [110]": 6.5, "at 11° from [1−10]": "over 50", "at 11° from the normal to the ab plane": "over 50"}, "electron_mass_within_layers_mₑ": 12, "electron_density_of_states_mass_mₑ": 18, "effective_density_of_conduction_states_at_300_K_per_cm3": 1.8e+21, "distance_to_the_next_conduction_band_of_its_spin_eV": 0.24, "hole_mass_mₑ": 3.6, "hole_masses_by_direction_mₑ": {"along [1−10]": 1.2, "at 10° from [011]": "over 50", "at 16° from [11−1]": "over 50"}, "hole_mass_within_layers_mₑ": 2.4, "hole_density_of_states_mass_mₑ": 7.3, "effective_density_of_valence_states_at_300_K_per_cm3": 5e+20, "distance_to_the_next_valence_band_of_its_spin_eV": 0.11}, "structure": {"cell": {"a": 4.851, "b": 4.851, "c": 8.863, "alpha": 84.59, "beta": 79.83, "gamma": 61.06}, "sites": [["Co", "1a", 0, 0, 0], ["Co", "2i", 0.1665, 0.6665, 0.5], ["Co", "2i", 0.3333, 0.3334, 0.0001], ["Cr", "1f", 0.5, 0, 0.5], ["O", "2i", 0.0341, 0.668, 0.894], ["O", "2i", 0.1241, 0.3394, 0.6095], ["O", "2i", 0.1961, 0.0064, 0.3917], ["O", "2i", 0.2995, 0.6654, 0.106], ["O", "2i", 0.3674, 0.0015, 0.8936], ["O", "2i", 0.4703, 0.66, 0.6083]], "relaxed_in": "r²SCAN+U+rVV10 (U = 2.3 eV on Co and 1 eV on Cr)", "starting_structure": "a calculated one from the Alexandria database"}, "ground_state": {"method": "r²SCAN+U+rVV10", "program": "dft", "energy_above_hull_meV_per_atom": 224, "magnetic_order": "antiferromagnetic", "kind_of_order_is_decided_in_this_method": false}, "notes_on_the_results": {"notes": ["Electrons: 6.47 mₑ along [110], 190 at 11° from [1−10] and 790 at 11° from the normal to the ab plane, with a harmonic mean of 18.6. Within the layers the mass runs from 6.47 mₑ along [110] to 200 along [1−10], with a harmonic mean of 12.5, or 11.5 with the heavier counted as 50. Their density-of-states mass, with all bands and valleys, is 17.6 mₑ. At the edge's own wavevector, the next band of its spin lies 0.24 eV higher. Among the states within 0.1 eV of the edge, that vertical distance is no smaller.", "Holes: 1.23 mₑ along [1−10], 90 at 10° from [011] and 200 at 16° from [11−1], with a harmonic mean of 3.62. Within the layers the mass runs from 1.23 mₑ along [1−10] to 140 along [110], with a harmonic mean of 2.44, or 2.40 with the heavier counted as 50. Their density-of-states mass, with all bands and valleys, is 7.31 mₑ. At the edge's own wavevector, the next band of its spin lies 0.17 eV lower. Among the states within 0.1 eV of the edge, that vertical distance falls to about 0.11 eV.", "The gap of these bands, 0.97 eV, is well under HSE06's, 2.16, but HSE06 can overstate the gaps of such compounds, so either may be the nearer.", "The remaining notes are on the crystal's structure and ground state.", "The crystal's relaxation began in space group C2/m with 18 atoms in the primitive cell, and didn't keep that symmetry.", "The magnetic order is undecided, since the lowest states are too close to rank with confidence.", "In rougher runs, whose k-points may differ, another magnetic order lies only 0.3 meV per Co or Cr atom below the one that is given, and has a gap in r²SCAN+U+rVV10 that is about 0.3 eV narrower."], "on_the_method": {"known_error": "We have no test on magnets or on bands as narrow as its electrons' and holes', whose masses depend strongly on the functional and the U, and whose real carriers often hop as small polarons."}}, "run_times": {"this_property": ["r²SCAN+U+rVV10 single point with band energies, 9 runs (36 atoms, 128 k-points, spin-polarised): from 35 s (bands at 2 k-points) to 2.3 min (bands at 160 k-points) on 16 vCPUs (AMD EPYC), summing to 14 min.", "BoltzTraP2, band interpolation and Boltzmann transport (36 atoms, 20 bands, 354 irreducible k-points): 12 s on 4 vCPUs (AMD EPYC).", "Together these used 3.7 vCPU-hours."]}}